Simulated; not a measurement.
{"formula": "La2NiRuO6", "space_group": "P2_1/c", "property": "Bader charges", "method": {"name": "r²SCAN+U (U = 2.4 eV on Ni), with Bader's analysis of the density", "program": "our DFT code", "known_error": "In our tests on over 100 crystals, our DFT code's and VASP's mean charges of an element differed by 0.01 e in the median, and by about 0.3 e at most, in perchlorates, where our DFT code's match a calculation with all the electrons."}, "notes": ["A Bader charge is not an oxidation state: in a salt it's usually smaller, and in an alloy it also counts how the atoms share the space.", "Our own script averages the atoms' charges, and gives any maximum of the density on a bond between two like atoms of a non-metal or metalloid to those atoms.", "The remaining notes are on the crystal's structure and ground state.", "r²SCAN+U can choose the wrong magnetic order, or give one to a crystal that really has none."], "caution": "The crystal's structure or ground state is in some doubt; see the notes after the results.", "structure": {"cell": {"a": 5.593, "b": 5.587, "c": 9.651, "beta": 125.22}, "sites": [["La", "4e", 0.2595, 0.0514, 0.7512], ["Ni", "2a", 0, 0, 0], ["Ru", "2d", 0.5, 0, 0.5], ["O", "4e", 0.1689, 0.0083, 0.2534], ["O", "4e", 0.2497, 0.6992, 0.0411], ["O", "4e", 0.3441, 0.2113, 0.0482]], "relaxed_in": "r²SCAN+U (U = 2.4 eV on Ni)", "starting_structure": "a measured one from the Crystallography Open Database"}, "values": {"mean_charges_e": {"La": 2.16, "Ni": 1.34, "Ru": 1.79, "O": -1.24}, "mean_basin_volumes_Å3": {"La": 17.3, "Ni": 8.4, "Ru": 10.4, "O": 11.6}}, "ground_state": {"method": "r²SCAN+U", "program": "our DFT code", "energy_above_hull_meV_per_atom": 0, "magnetic_order": "ferrimagnetic"}, "notes_on_the_results": {"notes": ["The remaining notes are on the crystal's structure and ground state.", "Against the structure on which the magnetic orders were first compared, the lowest one's relaxation shifts atoms by up to 0.06 Å.", "The crystal has moments on Ru, which has no U, and in our tests on such compounds so narrow a gap in r²SCAN+U was typically a seventh of HSE06's.", "The ground state leaves out spin–orbit coupling, which is strong on Ru, and can change or remove the moments, and with them the order and any gap."]}, "run_times": {"this_property": ["Our DFT code, r²SCAN+U single point with Bader charges (20 atoms, 160 k-points, spin-polarised): 30 s on 16 vCPUs (AMD EPYC)."]}}